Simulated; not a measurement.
{"formula": "CsUTeO6", "space_group": "Imma", "property": "magnetic ground state among collinear orders", "method": {"name": "r²SCAN", "program": "dft", "known_error": "On compounds of Ce, Yb and the actinides in our tests, it told rightly whether a magnet has a net moment or is an antiferromagnet in 29 of 41, and gave moments to 30 of 43 that have no magnetic order. Its competing phases and elements may have used any of our builds. Put on one zero, their energies agreed within 0.13 meV per atom in nine of ten, but about one magnetic run in fifty ended in another state."}, "notes": ["The moments are spins alone, and a site's is that within a sphere whose radius is about 0.4 of its atom's shortest bond.", "The values with spin–orbit coupling rest on a further run, with no atom moved and the spins started along c. All the others leave it out. A small change in an actinide's spin doesn't show that the coupling matters little.", "A partly filled 5f shell has several states in r²SCAN, and a calculation can end in one that is up to 0.1 eV per atom above the lowest, with another gap and another ranking of the magnetic orders.", "The moments on uranium are the spins alone, without the orbital moment, which opposes the spin and is usually as large or larger. The real moments on uranium, and their order, may be quite different, or they may vanish.", "r²SCAN puts the filled 5f levels of uranium too high and the empty ones too low, so the real gap may be much wider than r²SCAN's, as it was by 1.5 to 2 eV in our tests of three dioxides.", "With spin–orbit coupling a gap in r²SCAN is usually too narrow, so it needn't be nearer the real one than the gap without."], "caution": "Some of these results are doubtful; see the notes after them.", "structure": {"cell": {"a": 7.366, "b": 7.84, "c": 10.871}, "sites": [["Cs", "4e", 0, 0.25, 0.6167], ["U", "4a", 0, 0, 0], ["Te", "4c", 0.25, 0.25, 0.25], ["O", "4e", 0, 0.25, 0.3098], ["O", "4e", 0, 0.25, 0.9282], ["O", "16j", 0.2035, 0.0764, 0.1309]], "relaxed_in": "r²SCAN", "starting_structure": "a calculated one from the Alexandria database"}, "values": {"magnetic_order": "antiferromagnetic", "kind_of_order_is_decided_in_this_method": true, "net_moment_μB_per_formula_unit": 0.0, "site_moments_μB": {"U": [0.89, -0.89]}, "with_spin_orbit": {"sizes_of_spin_moments_μB": {"U": 0.82}}, "without_it_on_the_same_k_points": {"sizes_of_spin_moments_μB": {"U": 0.89}}, "list_of_orders": [{"order": "the ground state's order (spins opposed in all of the U–U pairs at 3.92 Å and all at 6.57 Å)", "energy_meV_per_magnetic_atom": -5.4}, {"order": "spins opposed in all of the U–U pairs at 3.92 Å and half at 6.57 Å", "energy_meV_per_magnetic_atom": -5.0}, {"order": "spins opposed in all of the U–U pairs at 3.92 Å and none at 6.57 Å", "energy_meV_per_magnetic_atom": -4.8}, {"order": "spins opposed in none of the U–U pairs at 3.92 Å and all at 6.57 Å", "energy_meV_per_magnetic_atom": -0.5}, {"order": "parallel spins", "energy_meV_per_magnetic_atom": 0}]}, "ground_state": {"method": "r²SCAN", "program": "dft", "energy_above_hull_meV_per_atom": 0}, "notes_on_the_results": {"notes": ["By their coarse meshes of k-points, the list's energies can be several meV off.", "Spins are opposed in all of the U–U pairs at 3.92 Å. The spins form alternating (011) layers, 3.2 Å apart.", "This is the lowest state found from 14 collinear starts. The list's distances and energies, per U, are from rougher runs with fewer k-points, on one structure close to the final one. With the two compared states relaxed and with the full k-points, this state lies 5.3 meV per U below parallel spins. The list leaves out further states, from −0.3 up."]}}